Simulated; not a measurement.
{"formula": "BeC4O4·4H2O", "space_group": "Cmcm", "property": "effective masses", "method": {"name": "r²SCAN+rVV10 without spin–orbit coupling or phonons, as the bare bands' conductivity masses, averaged over each edge's carriers at 300 K", "program": "The DFT code and BoltzTraP2 26.3.1"}, "notes": ["A carrier's mass is the harmonic mean over directions.", "The distance to the next band is the least at one k-point, among the states within 0.1 eV of the edge.", "Values are capped at 50 mₑ. A heavier mass is only rough, and the interpolation's noise can make it far too light.", "Coordinates of k are in the reciprocal axes of the conventional cell.", "The remaining notes are on the crystal's structure and ground state.", "In a crystal of molecules, the gap in r²SCAN+rVV10 was typically 35 to 45% narrower than by G₀W₀ in our tests."], "caution": "Some of these results are doubtful; see the notes after them.", "values": {"electron_mass_mₑ": 1.8, "electron_masses_by_direction_mₑ": {"along a": 0.97, "along b": 1.5, "along c": "over 50"}, "electron_density_of_states_mass_mₑ": 3.5, "effective_density_of_conduction_states_at_300_K_per_cm3": 1.6e+20, "conduction_bottom_at": "zone-boundary point k = (1, 0, 0)", "distance_to_the_next_conduction_band_eV": 0.0, "hole_mass_mₑ": 8.2, "hole_masses_by_direction_mₑ": {"along a": 3.4, "along c": 15, "along b": "over 50"}, "hole_density_of_states_mass_mₑ": 15, "effective_density_of_valence_states_at_300_K_per_cm3": 1.4e+21, "valence_top_at": "zone-boundary point k = (0.5, 0.5, 0)", "distance_to_the_next_valence_band_eV": 0.0}, "structure": {"cell": {"a": 10.047, "b": 6.48, "c": 12.57}, "sites": [["Be", "4c", 0, 0.1697, 0.25], ["H", "16h", 0.0829, -0.0158, 0.1083], ["H", "16h", 0.1817, 0.35, 0.1849], ["C", "8e", 0.2951, 0, 0], ["C", "8e", 0.4399, 0, 0], ["O", "8f", 0, 0.0405, 0.1399], ["O", "8g", 0.138, 0.2953, 0.25], ["O", "16h", 0.2374, 0.0724, 0.5806]], "relaxed_in": "r²SCAN+rVV10", "starting_structure": "a calculated one from the Materials Cloud three-dimensional crystals database, as copied in the data set Massive Atomic Diversity"}, "ground_state": {"method": "r²SCAN+rVV10", "program": "dft", "energy_above_hull_meV_per_atom": 150, "magnetic_order": "none"}, "notes_on_the_results": {"notes": ["Electrons, whose edge lies at the zone-boundary point k = (1, 0, 0): 0.97 mₑ along a, 1.54 along b and 250 along c, with a harmonic mean of 1.77. Their density-of-states mass, with all bands and valleys, is 3.47 mₑ. At the edge's own wavevector, the next band lies 0.01 eV higher. Among the states within 0.1 eV of the edge, that vertical distance falls to zero.", "Holes, whose edge lies at the zone-boundary point k = (0.5, 0.5, 0): 3.42 mₑ along a, 14.6 along c and 180 along b, with a harmonic mean of 8.19. Their density-of-states mass, with all bands and valleys, is 14.6 mₑ. At the edge's own wavevector, the next band lies 0.05 eV lower. Among the states within 0.1 eV of the edge, that vertical distance falls to zero."], "on_the_method": {"known_error": "We have no test on crystals of molecules or on bands as narrow as its holes', whose masses depend strongly on the functional, and whose real carriers often hop as small polarons."}}, "run_times": {"this_property": ["r²SCAN+rVV10 single point with band energies, 5 runs (42 atoms, 24 k-points): from 9 s (bands at 34 k-points) to 30 s (bands at 320 k-points) on 16 vCPUs (AMD EPYC), summing to 93 s.", "BoltzTraP2, band interpolation and Boltzmann transport (42 atoms, 4 bands, 260 irreducible k-points): 3 s on 4 vCPUs (Intel Xeon).", "Together these used 25 vCPU-minutes."]}}